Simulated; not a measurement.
{"formula": "Yb", "space_group": "Fm-3m", "property": "sound speeds, the Debye temperature, and rough estimates of the thermal conductivity", "method": {"name": "Christoffel's equation for sound, starting from the crystal as relaxed in LDA", "program": "dft", "run_in": "LDA", "by_quantity": ["Debye temperature, longitudinal speed of sound, transverse speed of sound: LDA, from the elastic constants"], "in_general": "The elastic constants, from strained cells in the ground state's own method, give the speeds and the Debye temperature. Cahill's model gives the conductivity of a glass, and Slack's formula a rough one for the crystal, with no scattering calculated and the anharmonicity guessed from Poisson's ratio. In our test on 51 measured crystals, with r²SCAN's elastic constants, Slack's was typically off by a factor of 2.6, either way. The ground state's own program gives the stresses. Our own scripts fit the elastic constants to them, and apply the published formulas."}, "structure": {"cell": {"a": 4.915}, "sites": [["Yb", "4a", 0, 0, 0]], "relaxed_in": "LDA", "starting_structure": "a measured one from the Crystallography Open Database"}, "values": {"longitudinal_sound_speed_of_a_polycrystal_in_km/s": 1.93, "shear_sound_speed_of_a_polycrystal_in_km/s": 0.98, "Debye_mean_of_the_sound_speeds_in_km/s": 0.84, "highest_sound_speed_in_any_direction_in_km/s": 2.5, "lowest_sound_speed_in_any_direction_in_km/s": 0.27, "acoustic_impedance_of_a_polycrystal_in_MRayl": 18.7, "Debye_temperature_from_the_elastic_constants_in_K": 80, "least_lattice_thermal_conductivity_at_300_K_by_Cahill's_model_in_W/(m_K)": 0.22, "lattice_thermal_conductivity_at_300_K_by_Slack's_formula_in_W/(m_K)": null}, "notes_on_the_results": {"notes": ["Sound, from the elastic constants by the DFT code's LDA: in a polycrystal 1.93 km/s lengthwise and 0.98 in shear, from a bulk modulus of 23.7 GPa, a shear modulus of 9.3 GPa and a density of 9.68 g/cm³. Its acoustic impedance is 18.7 MRayl.", "The three waves' speeds in km/s are 1.69, 1.69 and 1.60 along a. Over all directions they range from 0.27 to 2.50.", "Debye temperature: 80 K, from a mean speed of 0.84 km/s, which is over the single crystal's directions and weights the slowest waves most.", "Cahill's model gives 0.22 W/(m K) at 300 K for the conductivity that its lattice would have as a glass, which is roughly the least that it could have.", "In LDA it is a metal, whose electrons carry and scatter heat, so Slack's estimate is left out."]}, "run_times": {"this_calculation": ["LDA relaxation in a fixed cell for the elastic constants, 2 runs (1 atom, 24×24×24 k-mesh, 1 step): 16 to 18 s each on 4 vCPUs (AMD EPYC)."]}}